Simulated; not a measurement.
{"formula": "FeV2O4", "space_group": "Fd-3m", "property": "relaxed structure and ground state", "method": {"name": "r²SCAN+D4", "program": "dft", "in_general": "The crystal is relaxed with density functional theory in a plane-wave PAW code, using r²SCAN+D4, with spin. That is r²SCAN, a meta-GGA functional, with the D4 correction for dispersion forces. DFT starts from a learned potential's guess (PET-MAD or PET-OMat) where that lies near the starting structure, and from the starting structure too where the guess goes far. A few collinear magnetic orders are tried wherever a moment survives, and the relaxation keeps the starting symmetry unless such an order lowers it. All this is at 0 K, for perfectly ordered crystals, without zero-point energy, spin–orbit coupling or a Hubbard U. D4 adds an attraction between pairs of atoms, whose strength goes by their elements, their numbers of neighbours and their estimated charges, and a term for triples. For many elements the pairs' strength can change abruptly with the number of neighbours, which put steps of up to 40 meV per atom in the energies of their measured crystals as we scaled the cells. Such steps turned up with Be, Na, Mg, K, Ca, Cr, Mn, Fe, Co, Ni, Rb, Sr, Tc, Ru, Pd, In, Sn, Cs, Ba, Eu, Re, Os, Tl and Pb, though seldom with some of them. Smaller ones, of up to about 7 meV per atom, also turned up with some of the other elements, most often Mo and W."}, "notes": ["The dispersion term of r²SCAN+D4 can change abruptly with an atom's number of neighbours. As we scaled measured crystals' cells, this put steps of up to 39 meV per atom in the energies of some with Fe. We didn't check this crystal or its elements' references for such a step. One could make its cell and energy wrong."], "caution": "Some of these results are doubtful; see the notes after them.", "values": {"volume_Å3_per_atom": 10.42, "density_g_per_cm3": 5.05, "formation_energy_eV_per_atom": -2.357, "band_gap_eV": 0.36, "least_direct_gap_eV": 0.46, "magnetic_order": "antiferromagnetic", "net_spin_moment_μB_per_formula_unit": 0.0, "largest_atomic_spin_moment_μB": 3.51}, "structure": {"origin_choice": 2, "cell": {"a": 8.355}, "sites": [["Fe", "8a", 0.125, 0.125, 0.125], ["V", "16d", 0.5, 0.5, 0.5], ["O", "32e", 0.2566, 0.2566, 0.2566]], "relaxed_in": "r²SCAN+D4", "starting_structure": "a measured one from the Crystallography Open Database", "before_relaxation": {"space_group": "Fd-3m", "origin_choice": 2, "cell": {"a": 8.453}, "sites": [["Fe", "8a", 0.125, 0.125, 0.125], ["V", "16d", 0.5, 0.5, 0.5], ["O", "32e", 0.261, 0.261, 0.261]]}}, "measured": ["Measured at an unlisted temperature: a = 8.453 Å (Reuter et al., Zeitschrift für anorganische und allgemeine Chemie, 1969; COD 9012329). The relaxed volume is 3.4% smaller. In the measured cell, the relaxed fractional coordinates put every atom within 0.07 Å of its measured place."], "notes_on_the_results": {"notes": ["Relaxed FeV₂O₄: space group Fd-3m, 14 atoms in the primitive cell, 10.42 Å³ per atom, 5.05 g/cm³", "Neighbours: Fe has 4 O at 1.90 Å [FeO₄ tetrahedron]. V has 6 O at 2.04 Å [VO₆ octahedron, angles 87 to 93°]. O has 1 Fe at 1.90 Å and 3 V at 2.04 Å. The shortest V–V distance is 2.95 Å, Fe–V 3.46 Å and Fe–Fe 3.62 Å.", "Formation energy: −2.357 eV per atom, from ferromagnetic bcc Fe (space group Im-3m), bcc V (space group Im-3m) and O₂ molecules.", "Magnetism: undecided, since the states that were compared may fill their orbitals differently. The results here are for the one that ends lowest, which is antiferromagnetic, with no net moment. Spins are opposed in 2/3 of the V–V pairs at 2.95 Å and in half of the Fe–V pairs at 3.46 Å. The spins form (100) layers 1.0 Å apart, two up and two down. The moments within atomic spheres, whose radii are about 0.4 of each atom's shortest bond and so grow with it, are Fe ±3.51, V ±1.62, O ±0.11 μB.", "This is the lowest state found from 20 collinear starts. On the structure to which parallel spins first relaxed, rougher runs with fewer k-points give the states these energies in meV per Fe or V atom, by the share of pairs that are opposed: Fe opposed to V (none of V–V at 2.97 Å, all of Fe–V at 3.48 Å and none of Fe–Fe at 3.63 Å), −197; half of V–V at 2.97 Å, 3/4 of Fe–V at 3.48 Å and none of Fe–Fe at 3.63 Å, −171; this order (2/3 of V–V at 2.97 Å, half of Fe–V at 3.48 Å and all of Fe–Fe at 3.63 Å), −166; parallel, 0. With each relaxed and with the full k-points, this state lies 169 meV per Fe or V atom below parallel spins. The order that is lowest in the list ends 4.3 meV per Fe or V atom above this one. The list leaves out further states, from −154 up.", "The starting symmetry leaves electrons in a partly filled degenerate level, which this order's lower symmetry splits. Parallel spins weren't found with it split alike, so the difference between the two isn't a coupling of spins alone, and isn't counted as one.", "This order strains the crystal by up to 1.0% and shifts atoms by up to 0.08 Å, which is averaged out in the structure above. Before that averaging, V has 6 O at 2.00 to 2.08 Å.", "Band gap (r²SCAN+D4): 0.36 eV, indirect, from X to a point near k = (0.48, 0.48, 0.04). The least direct gap is 0.46 eV, at Γ. Here k is in the reciprocal axes of the conventional cell."]}, "run_times": {"this_calculation": ["r²SCAN+D4 single point, 13 runs (spin-polarised): from 12 s (14 atoms, 4×4×4 k-mesh) to 75 s (14 atoms, 5×5×5 k-mesh, light settings) on 4 vCPUs, summing to 6.1 min.", "r²SCAN+D4 relaxation (14 atoms, 6×6×6 k-mesh, spin-polarised, 6 steps): 33 s on 16 vCPUs (AMD EPYC).", "r²SCAN+D4 single point, 13 runs (14 atoms): from 4 s (5×5×5 k-mesh, light settings) to 36 s (5×5×5 k-mesh, spin-polarised, light settings) on 4 vCPUs, summing to 4.2 min.", "r²SCAN+D4 single point, 5 runs (spin-polarised): from 11 s to 39 s (both of those: 14 atoms, 600 k-points) on 16 vCPUs, summing to 1.8 min.", "r²SCAN+D4 relaxation, 4 runs (14 atoms, spin-polarised): from 7 s (7×7×7 k-mesh, 5 steps) to 70 s (7×7×7 k-mesh, 10 steps) on 16 vCPUs, summing to 2.1 min.", "r²SCAN+D4 single point with band energies, 3 runs (14 atoms, 7×7×7 k-mesh, spin-polarised): from 10 s (bands at 22 k-points) to 20 s (bands at 157 k-points) on 16 vCPUs, summing to 49 s.", "Together these used 2.1 vCPU-hours."]}}